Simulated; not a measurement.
{"formula": "MgZnSe2", "space_group": "P-4m2", "property": "a dopant's or impurity's charge states, levels and formation energy", "of": {"defect": "Ru on Mg's site"}, "series": ["Guests on Mg's site in MgZnSe2 (P-4m2)", "Ru on Mg's site in different crystals"], "results": {"r²SCAN+rVV10": {"method": {"name": "r²SCAN+rVV10 supercell at one k-point, searched from several starting structures in PBEsol, corrected for its size, and set against HSE06's band edges, with the energies of the states that are stable or nearly so from a larger supercell of 96 atoms", "program": "VASP 6.6.1 for the supercells and the alignment of the band edges, and our DFT code for the host's permittivities, gap in HSE06 and competing phases, with our own scripts for the search, the relaxations and the size correction", "known_error": "As it's run here, against 33 measured levels of 4d and 5d metals on a site (21 in Si or Ge), this method was 0.18 eV off on average, or 14% of the gap (35% at worst), and mostly too high, where guessing mid-gap is 26% off. Any that it didn't find in the gap (5) count as at its edge. That passed our mark. The tests of the method as it's run here weren't blind: the calculation, and our rules for which values count, were refined after results on those cases had been seen, though nothing was fitted to them. Formation energies were checked only for 8 interstitial 3d metals in Si, and were 0.43 eV (16%) from measured ones on average, and mostly too low.", "formation_energies": "They are VASP's, all lowered by 0.04 eV, which is our DFT code's difference from it on single points at a charge of 0, each with its own elements. That is because VASP's PAW files here are lighter."}, "values": {"host_band_gap_in_HSE06_eV": 2.94, "stable_charges": [2, 1, 0, -1], "transition_levels": [{"charges": "+2/+1", "above_valence_band_eV": 0.76, "below_conduction_band_eV": 2.18}, {"charges": "+1/0", "above_valence_band_eV": 1.21, "below_conduction_band_eV": 1.73}, {"charges": "0/-1", "above_valence_band_eV": 2.3, "below_conduction_band_eV": 0.65}], "formation_energy_with_fermi_level_at_valence_band_top_eV": {"+3": 0.96, "+2": 0.46, "+1": 1.21, "0": 2.42, "-1": 4.72}, "formation_energy_with_fermi_level_in_mid_gap_eV": 2.42, "growth_for_these_energies": {"favours_the_defect": "most", "chemical_potentials_from_elements_at_0_K_eV": {"Ru": 0.0, "Mg": -2.12}, "in_equilibrium_with": ["the phases into which the crystal would decompose, in its place", "elemental Ru", "solid RuSe₂ from the Materials Project", "solid MgSe from the Materials Project"]}, "unpaired_electrons": {"+2": 0, "+1": 1, "0": 4, "-1": 3}, "capture_of_a_carrier": {"charge_before": 2, "captures": "electron", "zero_phonon_line_eV": 2.18, "relaxation_energy_eV": 0.34, "mean_phonon_energy_meV": 22, "huang_rhys_factor": 15.5, "classical_barrier_to_nonradiative_capture_eV": 2.54, "emission_peak_if_radiative_eV": 1.85, "emission_width_at_300_K_eV": 0.32}}, "bader_charges": {"method": "Bader's partition of r²SCAN+rVV10's density in our DFT code, on VASP's structures and spins, in units of e. They are usually much smaller than formal charges.", "by_the_cell's_charge": {"+2": {"guest": 0.6, "atom_that_it_replaces": 1.65, "nearest_neighbours": [{"element": "Se", "count": 4, "mean_charge": -0.74, "in_the_perfect_crystal": -1.25}]}, "+1": {"guest": 0.56, "atom_that_it_replaces": 1.65, "nearest_neighbours": [{"element": "Se", "count": 4, "mean_charge": -0.85, "in_the_perfect_crystal": -1.25}]}, "0": {"guest": 0.65, "atom_that_it_replaces": 1.65, "nearest_neighbours": [{"element": "Se", "count": 4, "mean_charge": -1.0, "in_the_perfect_crystal": -1.25}]}, "−1": {"guest": 0.35, "atom_that_it_replaces": 1.65, "nearest_neighbours": [{"element": "Se", "count": 4, "mean_charge": -1.04, "in_the_perfect_crystal": -1.25}]}}}, "second_code": {"method": "Our DFT code repeated the stable states in r²SCAN+rVV10 as single points on VASP's structures and spins, with its own PAW files and its own energies of the elements. It then searched each for a lower electronic state, with the spin free and the atoms held. The structures, the band edges, any change in a larger supercell and any hydrogen-like estimate are taken from the first calculation, so those aren't checked.", "levels_above_valence_band": {"(+2/+1)": {"VASP_eV": 0.76, "dft_eV": 0.75, "difference_as_percent_of_the_gap": -0.4}, "(+1/0)": {"VASP_eV": 1.21, "dft_eV": 1.2, "difference_as_percent_of_the_gap": -0.5}, "(0/−1)": {"VASP_eV": 2.3, "dft_eV": 2.29, "difference_as_percent_of_the_gap": -0.3}}, "formation_energy_from_the_elements_in_mid_gap": {"VASP_eV": 4.59, "dft_eV": 4.55, "difference_as_percent": -0.8}, "search_by_charge": {"+2": "It found no state more than 0.05 eV lower.", "+1": "It found no state more than 0.05 eV lower.", "0": "It found no state more than 0.05 eV lower.", "−1": "It found no state more than 0.05 eV lower."}}, "g0w0": {"method": "Our DFT code ran G₀W₀ from r²SCAN, without spin–orbit coupling, on the host's own cell, with a k-mesh of 4×4×3, and on the defect's closed shells, with the supercell's 48 sites and one k-point. A closed shell's quasiparticle gives the level with the atoms held, and our own code corrects that for the cell's size, taking its charge as a point. VASP's energy of the relaxation that follows is added where an electron leaves, and subtracted where one arrives. A level that takes several electrons at once is the mean of its steps. These levels weren't converged in the cell's size or checked against measurements, and a d or f level can depend strongly on the functional from which G₀W₀ starts.", "host's_gap_eV": 3.52, "levels": {"(+2/+1)": {"r²SCAN+rVV10's_level_as_percent_of_HSE06's_gap": 26, "G₀W₀'s_level_above_its_valence_band_eV": 1.0, "as_percent_of_its_gap": 28, "steps": [{"from_charge": 2, "to_charge": 1, "G₀W₀'s_level_with_the_atoms_held_eV": 1.28, "r²SCAN+rVV10's_relaxation_energy_eV": 0.34, "change_in_a_larger_supercell_eV": 0.06}]}}}}, "HSE06": {"method": {"name": "HSE06 supercell at one k-point, with the atoms relaxed from where r²SCAN+rVV10 left them after a search in PBEsol, and also from where the other hybrid did, and corrected for its size, with r²SCAN+rVV10's changes of energy in a larger supercell of 96 atoms", "program": "Our DFT code, after the semilocal runs in VASP 6.6.1, with our own scripts for the search, the relaxations and the size correction", "known_error": "As it's run here, against 33 measured levels of 4d and 5d metals on a site (21 in Si or Ge), this method was 0.12 eV off on average, or 10% of the gap (32% at worst), and mostly too high, where guessing mid-gap is 26% off. Any that it didn't find in the gap (6) count as at its edge. That passed our mark. The tests of the method as it's run here weren't blind: the calculation, and our rules for which values count, were refined after results on those cases had been seen, though nothing was fitted to them."}, "values": {"host_band_gap_eV": 2.94, "stable_charges": [2, 1, 0, -1], "transition_levels": [{"charges": "+2/+1", "above_valence_band_eV": 0.58, "below_conduction_band_eV": 2.36}, {"charges": "+1/0", "above_valence_band_eV": 1.02, "below_conduction_band_eV": 1.92}, {"charges": "0/-1", "above_valence_band_eV": 2.27, "below_conduction_band_eV": 0.67}], "capture_of_a_carrier": {"charge_before": -1, "captures": "hole", "zero_phonon_line_eV": 2.27, "relaxation_energy_eV": 0.23, "mean_phonon_energy_meV": 29, "huang_rhys_factor": 7.7, "classical_barrier_to_nonradiative_capture_eV": 4.67, "emission_peak_if_radiative_eV": 2.05, "emission_width_at_300_K_eV": 0.27}}}, "DD-RSH-CAM": {"method": {"name": "DD-RSH-CAM supercell at one k-point, with the atoms relaxed from where r²SCAN+rVV10 left them after a search in PBEsol, and corrected for its size, with r²SCAN+rVV10's changes of energy in a larger supercell of 96 atoms", "program": "Our DFT code, after the semilocal runs in VASP 6.6.1, with our own scripts for the search, the relaxations and the size correction", "known_error": "As it's run here, against 31 measured levels of 4d and 5d metals on a site (21 in Si or Ge), this method was 0.17 eV off on average, or 13% of the gap (32% at worst), and mostly too high, where guessing mid-gap is 25% off. Any that it didn't find in the gap (6) count as at its edge. That passed our mark. It gave no value for 2 more. The tests of the method as it's run here weren't blind: the calculation, and our rules for which values count, were refined after results on those cases had been seen, though nothing was fitted to them."}, "values": {"host_band_gap_eV": 3.75, "stable_charges": [2, 1, 0, -1], "transition_levels": [{"charges": "+2/+1", "above_valence_band_eV": 0.53, "below_conduction_band_eV": 3.22}, {"charges": "+1/0", "above_valence_band_eV": 1.06, "below_conduction_band_eV": 2.69}, {"charges": "0/-1", "above_valence_band_eV": 2.81, "below_conduction_band_eV": 0.94}], "capture_of_a_carrier": {"charge_before": 1, "captures": "electron", "zero_phonon_line_eV": 2.69, "relaxation_energy_eV": 0.29, "mean_phonon_energy_meV": 28, "huang_rhys_factor": 10.5, "classical_barrier_to_nonradiative_capture_eV": 5.01, "emission_peak_if_radiative_eV": 2.4, "emission_width_at_300_K_eV": 0.3}}}}, "agreement": "The functionals r²SCAN+rVV10, HSE06 and DD-RSH-CAM agree that this defect can turn positive (a donor level) or negative (an acceptor level), and that it is stable at a charge of +2, +1, 0 and −1. A level counts here however deep it is, and needn't dope the crystal. Of the levels that can be compared, (+1/0) differs most: r²SCAN+rVV10, HSE06 and DD-RSH-CAM put it 41%, 35% and 28% of the way up their gaps, and differ by 13% of the gap. These results aren't independent: the hybrids start from r²SCAN+rVV10's structures and spins, or from each other's, and try no other charge, and r²SCAN+rVV10 takes HSE06's band edges. At a charge of +1 their spins differ, with a net moment of 1 μB in r²SCAN+rVV10, 1 μB in HSE06 and 5 μB in DD-RSH-CAM.", "formation_energy_from_the_elements_in_mid_gap": {"about": "The guest comes from its element at 0 K, and any atom that it replaces returns to its own, so no compound limits their chemical potentials. The Fermi level is in the middle of HSE06's gap, and each method has its own lowest charge there. The elements have r²SCAN's structures and magnetic orders in each method, but for weak moments and moves worth under 0.05 eV, and any change that r²SCAN found in a larger supercell is added in each. Unless it's noted otherwise, the r²SCAN and rev-vdW-DF2 values are VASP's, shifted by our DFT code's difference from it on single points in r²SCAN. The HSE06 value comes from the same code and supercells as its levels, with no dispersion forces. The rev-vdW-DF2 value comes from single points in VASP on r²SCAN's structures and spins, at each charge within 0.5 eV of the lowest in r²SCAN. HSE06's and rev-vdW-DF2's formation energies haven't been checked against measurements. The charge in mid-gap is 0 in r²SCAN+rVV10, 0 in HSE06, +1 in rev-vdW-DF2. HSE06's value rests on elemental Ru, and a hybrid is poorly suited to a metal with partly filled d bands.", "r²SCAN+rVV10": {"program": "VASP, shifted towards our DFT code", "charge": 0, "energy_eV": 4.55}, "HSE06": {"program": "our DFT code", "charge": 0, "energy_eV": 3.76, "by_charge_with_fermi_level_at_valence_band_top_eV": {"+2": 2.16, "+1": 2.75, "0": 3.76, "−1": 6.04}}, "rev-vdW-DF2": {"program": "VASP, shifted towards our DFT code", "charge": 1, "energy_eV": 4.69}, "agreement": {"on_the_sign": "they agree", "spread_eV": 0.93, "spread_as_percent_of_the_mean_size": 21}}, "explaining_quantities": {"about": "These are for the first supercell, and the charges that came out stable, except those whose energy is only an estimate. Each functional relaxes from the last one's structure, and stops once it's predicted to gain under 8 meV more (16 in r²SCAN, after its first step), so distances may be a few hundredths of an Å off its own minimum, or still the last one's. One k-point can split bonds that should be equal, by as much as 6% for a soft centre in a narrow gap, and so a splitting of that size doesn't show a real distortion. A guest's move off its site may be false too. Orbitals are Kohn–Sham ones at the supercell's one k-point, which misses the band edges, and count from that functional's own valence-band top with no correction for the cell's charge, so they aren't transition levels. The nearest atoms needn't all be bonded.", "host_band_edges_on_r²SCAN+rVV10's_structure_with_the_mean_potentials_aligned": {"r²SCAN+rVV10": {"valence_band_top_eV": 0.0, "conduction_band_bottom_eV": 2.42}, "HSE06": {"valence_band_top_eV": -0.35, "conduction_band_bottom_eV": 2.6}}, "host_static_permittivity_in_r²SCAN_principal_values": [7.8, 8.1, 8.1], "r²SCAN+rVV10": {"moments_and_shares": "within VASP's atomic spheres", "nearest_atoms_of_the_replaced_atom_Å": {"Se": [2.55, 2.55, 2.55, 2.55]}, "by_charge": {"+2": {"nearest_atoms_Å": {"Se": [2.39, 2.39, 2.39, 2.4]}, "guest_off_its_site_Å": 0.01, "largest_move_of_a_host_atom_Å": 0.17, "the_cell's_moment_μB": 0, "highest_filled_orbital": {"eV": 0.0, "percent_on_the_guest": 56}, "lowest_empty_orbital": {"eV": 1.04, "percent_on_the_guest": 61}}, "+1": {"nearest_atoms_Å": {"Se": [2.44, 2.44, 2.45, 2.45]}, "guest_off_its_site_Å": 0.03, "largest_move_of_a_host_atom_Å": 0.16, "the_cell's_moment_μB": 1, "moment_on_the_guest_μB": 0.77, "highest_filled_orbital": {"eV": 0.74, "percent_on_the_guest": 58}, "lowest_empty_orbital": {"eV": 1.33, "percent_on_the_guest": 62}}, "0": {"nearest_atoms_Å": {"Se": [2.56, 2.56, 2.56, 2.56]}, "guest_off_its_site_Å": 0.0, "largest_move_of_a_host_atom_Å": 0.05, "the_cell's_moment_μB": 4, "moment_on_the_guest_μB": 2.93, "highest_filled_orbital": {"eV": 0.97, "percent_on_the_guest": 84}, "lowest_empty_orbital": {"eV": 1.69, "percent_on_the_guest": 88}}, "-1": {"nearest_atoms_Å": {"Se": [2.55, 2.55, 2.55, 2.55]}, "guest_off_its_site_Å": 0.01, "largest_move_of_a_host_atom_Å": 0.05, "the_cell's_moment_μB": 3, "moment_on_the_guest_μB": 2.28, "highest_filled_orbital": {"eV": 2.01, "percent_on_the_guest": 88}, "lowest_empty_orbital": {"eV": 3.21, "percent_on_the_guest": 51}}}}, "HSE06": {"moments_and_shares": "Hirshfeld's and Voronoi's, in our DFT code", "nearest_atoms_of_the_replaced_atom_Å": {"Se": [2.54, 2.54, 2.54, 2.54]}, "by_charge": {"+2": {"nearest_atoms_Å": {"Se": [2.36, 2.36, 2.36, 2.36]}, "guest_off_its_site_Å": 0.01, "largest_move_of_a_host_atom_Å": 0.2, "the_cell's_moment_μB": 0, "highest_filled_orbital": {"eV": -0.21, "percent_on_the_guest": 15}, "lowest_empty_orbital": {"eV": 1.69, "percent_on_the_guest": 46}}, "+1": {"nearest_atoms_Å": {"Se": [2.41, 2.41, 2.42, 2.42]}, "guest_off_its_site_Å": 0.04, "largest_move_of_a_host_atom_Å": 0.19, "the_cell's_moment_μB": 1, "moment_on_the_guest_μB": 0.77, "highest_filled_orbital": {"eV": 0.53, "percent_on_the_guest": 37}, "lowest_empty_orbital": {"eV": 2.01, "percent_on_the_guest": 47}}, "0": {"nearest_atoms_Å": {"Se": [2.53, 2.53, 2.53, 2.53]}, "guest_off_its_site_Å": 0.0, "largest_move_of_a_host_atom_Å": 0.05, "the_cell's_moment_μB": 4, "moment_on_the_guest_μB": 2.99, "highest_filled_orbital": {"eV": 0.55, "percent_on_the_guest": 29}, "lowest_empty_orbital": {"eV": 2.58, "percent_on_the_guest": 74}}, "-1": {"nearest_atoms_Å": {"Se": [2.53, 2.54, 2.54, 2.54]}, "guest_off_its_site_Å": 0.01, "largest_move_of_a_host_atom_Å": 0.06, "the_cell's_moment_μB": 3, "moment_on_the_guest_μB": 2.35, "highest_filled_orbital": {"eV": 1.65, "percent_on_the_guest": 74}, "lowest_empty_orbital": {"eV": 3.91, "percent_on_the_guest": 15}}}}, "DD-RSH-CAM": {"moments_and_shares": "Hirshfeld's and Voronoi's, in our DFT code", "nearest_atoms_of_the_replaced_atom_Å": {"Se": [2.54, 2.54, 2.54, 2.54]}, "by_charge": {"+2": {"nearest_atoms_Å": {"Se": [2.35, 2.35, 2.35, 2.35]}, "guest_off_its_site_Å": 0.01, "largest_move_of_a_host_atom_Å": 0.2, "the_cell's_moment_μB": 0, "highest_filled_orbital": {"eV": -0.28, "percent_on_the_guest": 5}, "lowest_empty_orbital": {"eV": 2.42, "percent_on_the_guest": 46}}, "+1": {"nearest_atoms_Å": {"Se": [2.51, 2.52, 2.52, 2.52]}, "guest_off_its_site_Å": 0.02, "largest_move_of_a_host_atom_Å": 0.08, "the_cell's_moment_μB": 5, "moment_on_the_guest_μB": 3.58, "highest_filled_orbital": {"eV": -0.11, "percent_on_the_guest": 11}, "lowest_empty_orbital": {"eV": 2.62, "percent_on_the_guest": 73}}, "0": {"nearest_atoms_Å": {"Se": [2.56, 2.56, 2.56, 2.56]}, "guest_off_its_site_Å": 0.0, "largest_move_of_a_host_atom_Å": 0.05, "the_cell's_moment_μB": 4, "moment_on_the_guest_μB": 3.21, "highest_filled_orbital": {"eV": 0.3, "percent_on_the_guest": 19}, "lowest_empty_orbital": {"eV": 3.7, "percent_on_the_guest": 74}}, "-1": {"nearest_atoms_Å": {"Se": [2.57, 2.57, 2.57, 2.57]}, "guest_off_its_site_Å": 0.01, "largest_move_of_a_host_atom_Å": 0.05, "the_cell's_moment_μB": 3, "moment_on_the_guest_μB": 2.51, "highest_filled_orbital": {"eV": 1.51, "percent_on_the_guest": 75}, "lowest_empty_orbital": {"eV": 4.8, "percent_on_the_guest": 6}}}}}, "structure": {"host": {"relaxed_in": "r²SCAN+rVV10", "relaxed_by": "our DFT code", "cell": {"a": 4.081, "c": 5.816}, "sites": [["Mg", "1a", 0, 0, 0], ["Zn", "1c", 0.5, 0.5, 0.5], ["Se", "2g", 0, 0.5, 0.2628]], "starting_structure": "an ordered model of a disordered alloy, made by putting other elements into a structure from the Materials Project or the Crystallography Open Database and relaxing it with the learned potential PET-OMat"}, "defect_in_r²SCAN+rVV10": {"supercell_vectors_Å": [[-4.081, -8.161, -5.816], [4.081, -8.161, 5.816], [-8.161, 4.081, 5.816]], "the_16_nearest_atoms_from_the_guest_by_charge_Å": {"+2": [["Se", 1.91, 0.01, -1.44], ["Se", -0.01, -1.92, 1.42], ["Se", -1.91, 0.01, -1.44], ["Se", -0.01, 1.93, 1.42], ["Mg", -4.09, 0.02, 0.08], ["Mg", 4.11, -0.01, 0.04], ["Zn", 1.99, -2.12, -2.91], ["Zn", 2.13, -1.99, 2.91], ["Zn", 2.13, 1.99, 2.91], ["Zn", -2.13, -2.02, 2.9], ["Mg", -0.02, -4.13, -0.07], ["Zn", -2.12, 2.0, 2.93], ["Mg", 0.0, 4.14, -0.06], ["Zn", -2.0, -2.12, -2.95], ["Zn", 2.02, 2.16, -2.91], ["Zn", -1.98, 2.14, -2.95]], "+1": [["Se", 1.91, -0.03, -1.52], ["Se", 0.03, -1.91, 1.52], ["Se", -1.88, -0.03, -1.56], ["Se", 0.03, 1.9, 1.55], ["Mg", -3.98, -0.01, 0.02], ["Mg", 0.04, 4.02, -0.01], ["Mg", 4.03, -0.03, 0.02], ["Mg", 0.01, -4.05, -0.02], ["Zn", -2.07, -2.02, 2.93], ["Zn", -1.97, 2.08, -2.96], ["Zn", 2.03, 2.07, -2.93], ["Zn", -2.06, 2.0, 2.96], ["Zn", 2.12, 1.98, 2.96], ["Zn", -1.97, -2.13, -2.97], ["Zn", 2.02, -2.1, -2.96], ["Zn", 2.11, -2.01, 2.96]], "0": [["Se", 0.0, -2.03, 1.56], ["Se", 2.03, 0.0, -1.57], ["Se", -2.02, 0.0, -1.57], ["Se", 0.0, 2.03, 1.56], ["Mg", -4.04, 0.0, 0.01], ["Mg", 4.05, 0.01, 0.01], ["Mg", 0.01, 4.05, -0.01], ["Mg", -0.01, -4.05, -0.01], ["Zn", -2.06, -2.04, 2.92], ["Zn", 2.06, -2.04, 2.93], ["Zn", -2.05, 2.05, 2.93], ["Zn", -2.04, 2.06, -2.93], ["Zn", 2.04, -2.05, -2.93], ["Zn", -2.04, -2.06, -2.93], ["Zn", 2.06, 2.05, 2.93], ["Zn", 2.05, 2.06, -2.93]], "-1": [["Se", 0.0, -2.03, 1.54], ["Se", 2.04, 0.0, -1.54], ["Se", 0.0, 2.04, 1.54], ["Se", -2.03, 0.0, -1.55], ["Mg", -4.03, 0.0, 0.0], ["Mg", 0.0, -4.04, 0.01], ["Mg", 0.01, 4.04, 0.0], ["Mg", 4.04, 0.0, 0.0], ["Zn", -2.01, -2.04, 2.91], ["Zn", -2.05, 2.01, -2.91], ["Zn", 2.05, 2.01, -2.91], ["Zn", 2.01, -2.05, 2.91], ["Zn", -2.0, 2.05, 2.91], ["Zn", 2.06, -2.01, -2.91], ["Zn", -2.04, -2.02, -2.91], ["Zn", 2.01, 2.06, 2.91]]}}}, "notes": {"on all the methods": ["Charges from +4 to −4 were calculated, in a supercell of 48 atoms whose images lie 10.8 Å apart. There, at one mean-value k-point, away from Γ, VASP relaxed 58 defect structures with PBEsol, and then, with r²SCAN+rVV10, the best at each charge that the defect held. A relaxation stops, often at its first step in the second functional, once it is predicted to gain under 4 meV more in the first or 8 meV in the second (16 after its first step), and that gain is counted. One that runs out of steps may have up to 50 meV left. The size correction (after Kumagai and Oba) uses a static permittivity of 7.8 to 8.1 by axis. Of the structures in PBEsol, 16 began from random distortions, at charges of +2, +1, 0 and −1. Where PBEsol left other forms near the best there, the lowest few were relaxed in r²SCAN+rVV10 too. Last, three in PBEsol began from the best structure of a nearby charge. That stage found no clearly lower state that is counted.", "An electron that might trap itself beside it wasn't sought.", "Only the nearest neighbours are listed, so longer bonds may be left out.", "Every value leaves out spin–orbit coupling, which in r²SCAN+rVV10 narrows the host's gap by 0.12 eV (5%).", "The host was relaxed with its symmetry kept. On a coarser k-mesh that both codes took, VASP's gap with the supercell's PAW files differs from our DFT code's in HSE06 by −0.015 eV (−0.5%), and in DD-RSH-CAM by −0.023 eV (−0.6%).", "DD-RSH-CAM's share of exact exchange comes from the electronic permittivity in r²SCAN, and wasn't made self-consistent. Fitted to the screening in the random-phase approximation on r²SCAN's bands, its inverse range is 1.19 Å⁻¹.", "The search can still miss a lower structure. In 91 settled defects of a random sample, twelve further random starting structures at each charge that they held lowered the least energy at some Fermi level by over 0.1 eV in 11, in r²SCAN's first supercell. The median of those falls was 0.4 eV (17% of the gap), and the largest 1.9 eV. Counting unstable charges too, 27 of 424 states fell by over 0.1 eV. This record's values include no such further random structures.", "To scale any error here, 0.1 eV is 3.4% of this crystal's gap in HSE06. The tests and other runs of ours that the methods' notes cite mostly used earlier builds of the programs."], "on r²SCAN+rVV10": ["Aligned by the mean electrostatic potential, HSE06's valence-band top lies 0.35 eV below r²SCAN+rVV10's, and its conduction-band bottom 0.18 eV above r²SCAN+rVV10's, whose gap is 2.42 eV with the supercell's settings. Unless it is said below, a deep level stays put while those edges move, so its depth changes by that edge's shift.", "With r²SCAN+rVV10, VASP also relaxed the states that are stable or nearly so in a larger supercell, of 96 atoms whose images lie 14.2 Å apart, and corrected them likewise. That changed their energies by −0.02 eV at +2, +0.03 eV at +1, 0.00 eV at 0 and −0.02 eV at −1. The results include those changes, while the structures and the relaxation that follows a capture are the first cell's. Any other charge takes the change of the nearest one that was repeated. Counting from the valence-band top, the first cell alone gave (+2/+1) at 0.70 eV; (+1/0) at 1.25 eV; (0/−1) at 2.32 eV.", "At a charge of 0, with four unpaired electrons and 86% of the atoms' spin on one Ru, it has 4 Se at 2.56 Å, where Mg had 4 Se at 2.55 Å. At a charge of −1, with three unpaired electrons and 90% of the atoms' spin on one Ru, it has 4 Se at 2.55 Å, where Mg had 4 Se at 2.55 Å. At a charge of +1, with one unpaired electron and 90% of the atoms' spin on one Ru, it has 4 Se at 2.44 Å, where Mg had 4 Se at 2.55 Å. At a charge of +2, it has 4 Se at 2.39 Å, where Mg had 4 Se at 2.55 Å.", "These energies put the crystal 29 meV per atom above its competing phases of other formulas, which is within the functional's error, so it is taken as level with them, which narrows the chemical potentials' range or fixes them.", "At a charge of +2 the defect can capture an electron from the conduction-band bottom, which frees 2.18 eV. The atoms then move, by 3.2 amu^½ Å in mass-weighted distance, and give 0.34 eV to phonons, so the emission peaks at 1.85 eV. Of that relaxation, 0.10 eV is the correction for the cell's size, mostly for the ions' polarisation beyond it. The motion and its forces are only those within the cell. By the forces that set off that motion, the phonons' mean energy is 22 meV, and so the Huang–Rhys factor is 16. That makes the band 0.20 eV wide at half its height in the cold, and 0.32 eV at 300 K. The two states' parabolas cross 2.5 eV up, which is the classical barrier to capture without light. Any error in HSE06's gap passes into these energies. Stiff modes rule the phonons' mean energy, so the Huang–Rhys factor is a lower bound. This isn't the light of a transition within Ru's own d or f shells, which wasn't calculated. In our tests of an earlier version of this method in GaN, emission peaks were 0.15 to 0.9 eV too low, or 4 to 26% of its gap.", "Where Ru has a partly filled d or f shell, its levels are less sure, since r²SCAN misplaces such a shell.", "With the Fermi level at the valence-band top, the formation energy is 1.81 eV at a charge of +4, 8.71 eV at −2, 12.21 eV at −3 and 16.60 eV at −4. By these runs those charges are never stable, and in a larger cell the defect may not keep them.", "The size correction reaches 2.0 eV in the first supercell, so the energy at a charge of +3 is less sure. HSE06 often makes so wide a gap too narrow, by a few tenths of an eV or, in the widest, by over 2 eV, so levels may lie further from one edge or both than is given, and one just inside the true gap may be missed. The edges' error also passes into the formation energies of charged states, and of those with a shallow or localised carrier.", "The chemical potentials rest on energies at 0 K in r²SCAN+rVV10, by our DFT code, of the elements, the host and any competing phases, each relaxed within its symmetry and searched for lower magnetic states in small cells. Those phases were picked from lists of known and predicted crystals by earlier calculations and learned potentials' estimates, so one may have been missed. Unmeasured cells that seem to be only the host with a little of the guest weren't counted."], "on HSE06": ["Our DFT code then relaxed the perfect cell and 13 of the defect's structures in HSE06, on the same lattice but without dispersion forces. The perfect cell's atoms moved by up to 0.01 Å, which gained 0.00 eV, and the defect's structures were given the same moves beforehand. The valence-band top and the gap of 2.94 eV are HSE06's by our DFT code for the crystal's own cell, whose atoms were relaxed likewise, but on a k-mesh and with its symmetry kept. That hardly changed the gap.", "At each structure's end our DFT code searched for a lower electronic state, with the net spin free. The atoms were held in that search, so it can miss a state that is lower only once they have moved. For the states that count it found none more than 0.03 eV lower.", "At a charge of +1 the defect was also relaxed from the structure and spin that it has in DD-RSH-CAM, which gave no clearly lower state that it holds tightly.", "With r²SCAN+rVV10, VASP also relaxed the states that are stable or nearly so in a larger supercell, of 96 atoms whose images lie 14.2 Å apart, and corrected them likewise. That changed their energies by −0.02 eV at +2, +0.03 eV at +1, 0.00 eV at 0 and −0.02 eV at −1. HSE06 wasn't run in that cell, and its energies at those charges are given the same changes. Any other charge takes the change of the nearest one that was repeated.", "As the Fermi level rises through the gap, the defect's charge goes from +2 to +1, then 0, then −1. (+2/+1) lies 0.58 eV above the valence-band top and 2.36 eV below the conduction-band bottom. (+1/0) lies 1.02 eV above the valence-band top and 1.92 eV below the conduction-band bottom. (0/−1) lies 2.27 eV above the valence-band top and 0.67 eV below the conduction-band bottom.", "Counting from the valence-band top, the study from r²SCAN+rVV10's energies, in the same gap, has (+2/+1) at 0.76 eV; (+1/0) at 1.21 eV; (0/−1) at 2.30 eV.", "At a charge of 0, with four unpaired electrons and 75% of the atoms' spin on one Ru, it has 4 Se at 2.53 Å, where Mg had 4 Se at 2.55 Å. At a charge of +1, with one unpaired electron and 77% of the atoms' spin on one Ru, it has 4 Se at 2.41 Å, where Mg had 4 Se at 2.55 Å. At a charge of −1, with three unpaired electrons and 78% of the atoms' spin on one Ru, it has 4 Se at 2.54 Å, where Mg had 4 Se at 2.55 Å. At a charge of +2, it has 4 Se at 2.36 Å, where Mg had 4 Se at 2.55 Å.", "The defect's own relaxation in HSE06 gained 0.10 eV at +4, 0.05 eV at +3, 0.03 eV at +2, 0.02 eV at +1, 0.01 eV at 0, 0.00 eV at −1, 0.01 eV at −2, 0.02 eV at −3 and 0.03 eV at −4.", "At a charge of −1 the defect can capture a hole from the valence-band top, which frees 2.27 eV. The atoms then move, by 1.3 amu^½ Å in mass-weighted distance, and give 0.23 eV to phonons, so the emission peaks at 2.05 eV. Of that relaxation, 0.13 eV is the correction for the cell's size, mostly for the ions' polarisation beyond it. The motion and its forces are only those within the cell. By the forces that set off that motion, the phonons' mean energy is 29 meV, and so the Huang–Rhys factor is 7.7. That makes the band 0.19 eV wide at half its height in the cold, and 0.27 eV at 300 K. The two states' parabolas cross 4.7 eV up, which is the classical barrier to capture without light. Any error in HSE06's gap passes into these energies. Stiff modes rule the phonons' mean energy, so the Huang–Rhys factor is a lower bound. This isn't the light of a transition within Ru's own d or f shells, which wasn't calculated. This hybrid's light, as it's calculated here, wasn't checked against measurement.", "Where Ru has a partly filled d or f shell, its levels are less sure, since its starting structures and spins come from semilocal functionals, and a hybrid too can misplace such a shell.", "HSE06 often makes so wide a gap too narrow, by a few tenths of an eV or, in the widest, by over 2 eV, so levels may lie further from one edge or both than is given, and one just inside the true gap may be missed."], "on DD-RSH-CAM": ["Our DFT code then relaxed the perfect cell and 13 of the defect's structures in DD-RSH-CAM, on the same lattice but without dispersion forces. The perfect cell's atoms moved by up to 0.02 Å, which gained 0.04 eV, and the defect's structures were given the same moves beforehand. The valence-band top and the gap of 3.75 eV are DD-RSH-CAM's by our DFT code for the crystal's own cell, whose atoms were relaxed likewise, but on a k-mesh and with its symmetry kept. That widened the gap by 0.01 eV. DD-RSH-CAM's share of exact exchange falls from 100% at short range to 19% at long range, which is the inverse of the crystal's electronic permittivity, and is half way between at 0.4 Å.", "At each structure's end our DFT code searched for a lower electronic state, with the net spin free. The atoms were held in that search, so it can miss a state that is lower only once they have moved. At a charge of +1 the state that counts is that search's, with five unpaired electrons, and lies 0.33 eV below the state with three unpaired electrons from which the search began, which is part of its gain on relaxing.", "With r²SCAN+rVV10, VASP also relaxed the states that are stable or nearly so in a larger supercell, of 96 atoms whose images lie 14.2 Å apart, and corrected them likewise. That changed their energies by −0.02 eV at +2, +0.03 eV at +1, 0.00 eV at 0 and −0.02 eV at −1. DD-RSH-CAM wasn't run in that cell, and its energies at those charges are given the same changes. Any other charge takes the change of the nearest one that was repeated.", "As the Fermi level rises through the gap, the defect's charge goes from +2 to +1, then 0, then −1. (+2/+1) lies 0.53 eV above the valence-band top and 3.22 eV below the conduction-band bottom. (+1/0) lies 1.06 eV above the valence-band top and 2.69 eV below the conduction-band bottom. (0/−1) lies 2.81 eV above the valence-band top and 0.94 eV below the conduction-band bottom.", "Counting from the valence-band top, the study from r²SCAN+rVV10's energies, in HSE06's gap of 2.9 eV, has (+2/+1) at 0.76 eV; (+1/0) at 1.21 eV; (0/−1) at 2.30 eV. That puts (+2/+1) 2.18 eV, (+1/0) 1.73 eV and (0/−1) 0.65 eV below HSE06's conduction-band bottom.", "At a charge of 0, with four unpaired electrons and 80% of the atoms' spin on one Ru, it has 4 Se at 2.56 Å, where Mg had 4 Se at 2.54 Å. At a charge of +1, with five unpaired electrons and 72% of the atoms' spin on one Ru, it has 4 Se at 2.52 Å, where Mg had 4 Se at 2.54 Å. At a charge of −1, with three unpaired electrons and 84% of the atoms' spin on one Ru, it has 4 Se at 2.57 Å, where Mg had 4 Se at 2.54 Å. At a charge of +2, it has 4 Se at 2.35 Å, where Mg had 4 Se at 2.54 Å.", "The defect's own relaxation in DD-RSH-CAM gained 0.15 eV at +4, 0.07 eV at +3, 0.03 eV at +2, 0.34 eV at +1, 0.01 eV at 0, 0.01 eV at −1, 0.05 eV at −2, 0.04 eV at −3 and 0.06 eV at −4.", "At a charge of +1 the defect can capture an electron from the conduction-band bottom, which frees 2.69 eV. The atoms then move, by 1.9 amu^½ Å in mass-weighted distance, and give 0.29 eV to phonons, so the emission peaks at 2.40 eV. Of that relaxation, 0.13 eV is the correction for the cell's size, mostly for the ions' polarisation beyond it. The motion and its forces are only those within the cell. By the forces that set off that motion, the phonons' mean energy is 28 meV, and so the Huang–Rhys factor is 10. That makes the band 0.21 eV wide at half its height in the cold, and 0.30 eV at 300 K. The two states' parabolas cross 5.0 eV up, which is the classical barrier to capture without light. Any error in DD-RSH-CAM's gap passes into these energies. Stiff modes rule the phonons' mean energy, so the Huang–Rhys factor is a lower bound. This isn't the light of a transition within Ru's own d or f shells, which wasn't calculated. This hybrid's light, as it's calculated here, wasn't checked against measurement.", "Where Ru has a partly filled d or f shell, its levels are less sure, since its starting structures and spins come from semilocal functionals, and a hybrid too can misplace such a shell."]}, "run_times": ["HSE06 single point, with a search for lower states, in our DFT code, 2 runs (48 atoms): 156 to 462 s each on 8 vCPUs (AMD EPYC, Intel Xeon).", "HSE06 relaxation, with a search for lower states, in our DFT code, 14 runs (48 atoms): 118 to 2,079 s each on 8 vCPUs (AMD EPYC, Intel Xeon).", "HSE06 band edges of the host in our DFT code, 2 runs (4 atoms): 14 to 16 s each on 16 vCPUs (Intel Xeon).", "HSE06 relaxation of the host's own cell in our DFT code (4 atoms): 27 s on 8 vCPUs (Intel Xeon).", "DD-RSH-CAM single point, with a search for lower states, in our DFT code, 2 runs (48 atoms): 290 to 601 s each on 8 vCPUs (AMD EPYC).", "DD-RSH-CAM relaxation, with a search for lower states, in our DFT code, 14 runs (48 atoms): 184 to 3,597 s each on 8 vCPUs (AMD EPYC, Intel Xeon).", "DD-RSH-CAM band edges of the host in our DFT code, 2 runs (4 atoms): 7 to 30 s each on 16 vCPUs (AMD EPYC, Intel Xeon).", "DD-RSH-CAM relaxation of the host's own cell in our DFT code (4 atoms): 16 s on 8 vCPUs (Intel Xeon).", "HSE06 single point of a reference in our DFT code, 2 runs (2 atoms): 19 to 35 s each on 8 vCPUs (AMD EPYC).", "r²SCAN+rVV10 single point, with a search for lower states, in our DFT code, 5 runs (48 atoms): 41 to 105 s each on 8 vCPUs (AMD EPYC).", "r²SCAN+rVV10 single point of a reference in our DFT code, 2 runs (2 atoms): 4 to 5 s each on 8 vCPUs (AMD EPYC, Intel Xeon).", "G₀W₀ of the host in our DFT code (4 atoms): 22 s on 16 vCPUs (Intel Xeon).", "G₀W₀ of a doped supercell in our DFT code (48 atoms): 83 s on 16 vCPUs (AMD EPYC)."]}